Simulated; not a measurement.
{"formula": "Tl2Nb6VCl18", "space_group": "R-3", "property": "band gap", "method": {"name": "HSE06, without phonons or spin–orbit coupling, but for the values that name the coupling", "program": "dft", "known_error": "In our tests on 44 magnetic insulators of 3d metals, HSE06 missed the measured gap, mostly an edge of absorption, by 0.7 eV on average, and was usually too wide."}, "notes": ["The least direct gap is taken within one spin.", "HSE06's band edges were sought on its k-mesh, at points where the ground state's bands lie at or near their edges, and where its own levels pointed to a narrower gap. So a place that symmetry doesn't fix is usually taken from those bands, and is only rough.", "HSE06 can hold up moments and open a false gap in a compound that is really a metal, as many with one d electron or a mixed valence are.", "That is with the moments along c, and is only an estimate, since a magnet's band edges may be other states in the two methods.", "Coordinates of k are in the reciprocal axes of the conventional cell.", "The remaining notes are on the crystal's structure and ground state.", "r²SCAN+U can choose the wrong magnetic order, or give one to a crystal that really has none."], "caution": "The crystal's structure or ground state is in some doubt; see the notes after the results.", "structure": {"cell": {"a": 9.202, "c": 25.345}, "sites": [["Tl", "6c", 0, 0, 0.278], ["Nb", "18f", 0.0439, 0.2016, 0.547], ["V", "3a", 0, 0, 0], ["Cl", "18f", 0.029, 0.2409, 0.9419], ["Cl", "18f", 0.0482, 0.2442, 0.1675], ["Cl", "18f", 0.0508, 0.2364, 0.389]], "relaxed_in": "r²SCAN+U (U = 1 eV on V)", "starting_structure": "a measured one from the Crystallography Open Database"}, "values": {"band_gap_eV": 1.29, "gap_type": "between opposite spins", "valence_top_at": "Γ", "conduction_bottom_at": "near k = (0.17, 0.33, 0.67)", "least_direct_gap_eV": 1.37, "least_direct_gap_at": "Γ", "band_gap_with_spin_orbit_eV": 1.25, "sizes_of_the_largest_moments_within_atomic_spheres_μB": {"V": 2.56}}, "ground_state": {"method": "r²SCAN+U", "program": "dft", "energy_above_hull_meV_per_atom": 2, "band_gap_eV": 0.92, "band_gap_with_spin_orbit_eV": 0.89, "magnetic_order": "ferromagnetic", "kind_of_order_is_decided_in_this_method": false}, "notes_on_the_results": {"notes": ["The valence top is in the minority spin, and the conduction bottom in the other.", "The gap with spin–orbit coupling is HSE06's, less the 0.04 eV that the coupling takes from the gap in r²SCAN+U on this structure.", "The remaining notes are on the crystal's structure and ground state.", "The magnetic order is undecided, since the lowest states are too close to rank with confidence. The spins lie 9.2 Å or more apart and hardly couple, so they would be paramagnetic at all but the lowest temperatures."]}, "run_times": {"this_property": ["HSE06 single point with band energies (27 atoms, 16 k-points, bands at 3 k-points, spin-polarised): 87 s on 16 vCPUs (AMD EPYC).", "PBEsol+U single point (27 atoms, 9 k-points, spin-polarised): 25 s on 4 vCPUs (AMD EPYC).", "HSE06 single point (27 atoms, 16 k-points, spin-polarised): 5.3 min on 16 vCPUs (AMD EPYC).", "Together these used 1.8 vCPU-hours."]}}